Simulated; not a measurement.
{"material": "amorphous In₅₆Hf₁₈Al₁₅Sn₁₁ oxide", "family": "amorphous oxide semiconductors", "design": {"base": "In", "second": "Hf", "second_percent": 18, "third": "Al", "third_percent": 15, "fourth": "Sn", "fourth_percent": 11}, "nominal_atomic_percent": {"Al": 5.67, "Hf": 6.81, "In": 21.17, "O": 62.19, "Sn": 4.16}, "method": "One cell of this glass, which learned potentials quenched from the melt and DFT then relaxed. One cell's values scatter about the glass's. Springs kept the hot anions from pairing. So fast a quench leaves more disorder than a real glass has, and the composition may really crystallise or unmix. VASP then calculated the cells in r²SCAN+rVV10 at one k-point, without spin. A cell counts as relaxed if no force is over 0.15 eV/Å. A learned potential proposes how the ions follow a strain or a field, and directions in which it slides are pinned. That can leave one cell's modulus a fifth too high. The moduli are Voigt's averages, an upper bound. Neighbours are counted within 1.32 times the cation's usual distance to its three nearest anions, and their means are over the cations. The mean bond length averages each kind of bond's median. The formation energy is from the elements' crystals and molecules, whose runs had their own cutoff and k-meshes, with no correction. The electrons' responses are plain r²SCAN's. The spectrum is of independent electrons on a finer mesh, with the empty bands raised by HSE06's shift. Tauc's line is fitted where α is 30,000 to 200,000 per cm, and no gap is given where it ends well below the cells' lowest transitions. The index is at 633 nm, from ε∞ in a finite field, with that spectrum's dispersion.", "check_against_measurements": {"summary": "Against measurements on dense films and bulk glasses of oxides and oxynitrides, this method's mean error, and its root-mean-square error in a change, were: density 1% low and 5% (45 cases); Young's modulus 18% low and 21% (29 cases); index 1% high and 3% (34 cases); dielectric constant κ 3% low and 37% (76 cases); Tauc gap 13% low and 23% (31 cases, and 1 with no value). Over amorphous materials of all sorts, they were 1% high and 2% for 50 bond lengths, and 1% high and 13% for 53 coordination numbers. No formation energy or thermal conductivity was compared.", "properties": {"density": {"bar": "met", "least_change_taken_as_resolved": "12%"}, "Young's modulus": {"bar": "missed, with an error in a change of 21% (23% among films), against a bar of 11% and 64% for predicting no change", "least_change_taken_as_resolved": "26%"}, "refractive index": {"bar": "missed, with an error in a change of 4.1% among films, against a bar of 3.5% and 19% for predicting no change", "least_change_taken_as_resolved": "7%"}, "dielectric constant κ": {"bar": "missed, with an error in a change of 37% (45% among films), against a bar of 15% and 90% for predicting no change", "least_change_taken_as_resolved": "57%"}, "mean bond length": {"bar": "missed, with an error in a change of 2.7% among films, against a bar of 2% and 22% for predicting no change", "least_change_taken_as_resolved": "4%"}, "mean coordination number": {"bar": "missed, with an error in a change of 13% (15% among films), against a bar of 10% and 69% for predicting no change", "least_change_taken_as_resolved": "17%"}}}, "atoms_in_the_cell": {"Al": 6, "Hf": 7, "In": 22, "O": 64, "Sn": 4}, "density_g_per_cm3": 6.905, "youngs_modulus_gpa": 132.405, "mean_coordination": 5.641, "mean_bond_length_angstrom": 2.093, "formation_energy_ev_per_atom": -2.377, "static_dielectric_constant": 16.933, "refractive_index": 2.023, "bulk_modulus_gpa": 119.218, "shear_modulus_gpa": 50.348, "electronic_dielectric_constant": 3.935, "hse06_gap_between_levels_at_gamma_ev": 3.015, "failures": [], "structure_from_the_learned_potential": {"cubic_cell_side_angstrom": 10.934, "positions_angstrom": {"Al": [[0.762, 7.938, 9.177], [10.385, 6.846, 3.524], [7.128, 7.8, 5.077], [7.123, 9.07, 7.767], [5.069, 5.936, 10.395], [7.748, 2.719, 2.739]], "Hf": [[10.21, 4.552, 1.638], [0.762, 9.254, 1.258], [7.52, 1.748, 7.821], [2.94, 1.071, 1.599], [5.047, 9.369, 3.25], [2.047, 9.011, 4.357], [9.548, 4.774, 8.653]], "In": [[1.691, 3.909, 3.682], [4.495, 4.047, 1.887], [9.156, 7.047, 10.725], [0.397, 2.163, 10.426], [4.503, 6.05, 4.696], [7.147, 6.016, 2.524], [3.734, 7.819, 7.501], [7.258, 3.746, 10.43], [10.042, 9.064, 6.093], [9.361, 10.15, 9.466], [10.675, 0.824, 3.073], [4.217, 2.346, 9.645], [3.503, 9.15, 10.462], [2.419, 6.616, 1.688], [1.377, 10.86, 7.85], [8.444, 9.183, 2.689], [7.777, 0.523, 4.818], [5.612, 2.999, 5.157], [4.532, 0.062, 6.481], [1.06, 6.059, 6.403], [6.31, 0.818, 0.654], [1.94, 5.055, 9.866]], "O": [[2.419, 2.049, 10.794], [1.846, 6.616, 8.273], [7.543, 2.419, 1.038], [6.11, 6.602, 6.042], [4.416, 4.504, 6.286], [5.684, 4.57, 3.594], [2.115, 10.433, 0.427], [9.062, 4.869, 10.862], [10.548, 8.72, 10.546], [3.07, 3.77, 8.614], [0.082, 7.41, 5.192], [3.386, 1.0, 8.002], [3.863, 9.826, 4.872], [0.847, 7.961, 2.878], [5.178, 10.323, 10.413], [9.044, 1.682, 6.319], [1.713, 4.208, 5.784], [10.805, 2.523, 1.482], [0.022, 0.507, 9.367], [5.501, 4.327, 9.481], [0.33, 3.884, 9.346], [4.414, 10.925, 2.191], [8.546, 7.332, 3.901], [9.916, 6.619, 1.778], [10.759, 9.101, 8.036], [6.732, 9.549, 4.544], [4.727, 2.229, 0.799], [1.094, 5.105, 0.924], [5.88, 7.386, 3.609], [8.883, 1.624, 3.436], [1.191, 9.983, 5.871], [1.869, 7.76, 10.91], [6.844, 3.505, 6.839], [6.447, 1.919, 3.639], [0.493, 2.313, 4.331], [10.447, 6.562, 9.152], [6.13, 5.221, 0.839], [7.705, 7.681, 1.141], [1.069, 1.943, 7.139], [8.405, 4.354, 2.735], [5.354, 9.241, 7.437], [0.028, 5.143, 3.55], [6.241, 1.778, 9.391], [6.33, 1.023, 6.259], [2.889, 7.297, 5.624], [7.916, 10.53, 10.862], [3.144, 5.403, 3.195], [4.839, 6.535, 8.647], [6.61, 9.866, 1.948], [8.739, 2.897, 8.973], [7.964, 10.646, 7.938], [3.367, 8.309, 2.751], [3.824, 1.902, 5.478], [10.204, 4.664, 6.722], [4.996, 7.682, 0.082], [3.581, 5.352, 0.267], [8.097, 8.318, 6.498], [9.471, 10.145, 4.406], [1.566, 10.637, 2.933], [2.419, 9.105, 8.641], [7.651, 8.313, 9.316], [10.029, 10.182, 1.763], [2.986, 2.723, 2.712], [7.709, 5.545, 8.611]], "Sn": [[10.609, 2.82, 6.033], [6.598, 8.95, 10.928], [6.001, 5.192, 7.589], [2.861, 2.916, 6.87]]}}, "structure_relaxed_by_dft": {"cubic_cell_side_angstrom": 10.934, "positions_angstrom": {"Al": [[0.772, 7.937, 9.177], [10.384, 6.846, 3.533], [7.119, 7.812, 5.077], [7.117, 9.073, 7.767], [5.068, 5.938, 10.405], [7.75, 2.711, 2.735]], "Hf": [[10.217, 4.544, 1.646], [0.771, 9.243, 1.253], [7.522, 1.75, 7.832], [2.92, 1.065, 1.602], [5.043, 9.363, 3.244], [2.037, 9.001, 4.369], [9.554, 4.772, 8.652]], "In": [[1.7, 3.902, 3.696], [4.508, 4.039, 1.9], [9.158, 7.036, 10.727], [0.387, 2.16, 10.428], [4.497, 6.052, 4.698], [7.16, 6.017, 2.527], [3.731, 7.821, 7.503], [7.26, 3.742, 10.441], [10.037, 9.066, 6.104], [9.362, 10.147, 9.48], [10.672, 0.82, 3.079], [4.217, 2.358, 9.652], [3.508, 9.164, 10.463], [2.436, 6.611, 1.679], [1.383, 10.865, 7.848], [8.464, 9.173, 2.667], [7.771, 0.512, 4.823], [5.617, 3.008, 5.159], [4.536, 0.066, 6.472], [1.058, 6.06, 6.402], [6.289, 0.804, 0.682], [1.937, 5.059, 9.859]], "O": [[2.415, 2.049, 10.801], [1.857, 6.626, 8.263], [7.549, 2.402, 1.035], [6.105, 6.616, 6.046], [4.423, 4.516, 6.298], [5.697, 4.584, 3.602], [2.108, 10.439, 0.414], [9.083, 4.853, 10.867], [10.549, 8.714, 10.552], [3.069, 3.779, 8.617], [0.084, 7.418, 5.194], [3.394, 1.01, 8.001], [3.852, 9.84, 4.852], [0.841, 7.961, 2.885], [5.191, 10.321, 10.379], [9.043, 1.668, 6.324], [1.728, 4.215, 5.79], [10.81, 2.528, 1.495], [0.011, 0.515, 9.346], [5.502, 4.336, 9.485], [0.337, 3.874, 9.325], [4.418, 10.892, 2.113], [8.54, 7.333, 3.91], [9.896, 6.619, 1.792], [10.759, 9.093, 8.043], [6.703, 9.559, 4.563], [4.724, 2.233, 0.801], [1.084, 5.12, 0.912], [5.873, 7.396, 3.605], [8.877, 1.618, 3.447], [1.183, 9.987, 5.872], [1.87, 7.77, 10.904], [6.849, 3.509, 6.848], [6.43, 1.923, 3.62], [0.488, 2.31, 4.338], [10.466, 6.547, 9.161], [6.14, 5.222, 0.841], [7.701, 7.674, 1.132], [1.072, 1.939, 7.132], [8.413, 4.344, 2.737], [5.355, 9.241, 7.418], [0.035, 5.142, 3.55], [6.241, 1.786, 9.392], [6.329, 1.043, 6.26], [2.882, 7.312, 5.614], [7.909, 10.525, 10.871], [3.147, 5.397, 3.196], [4.848, 6.553, 8.661], [6.62, 9.855, 1.963], [8.747, 2.898, 8.979], [7.964, 10.648, 7.939], [3.354, 8.309, 2.735], [3.824, 1.912, 5.472], [10.199, 4.666, 6.714], [4.988, 7.682, 0.098], [3.581, 5.346, 0.271], [8.093, 8.327, 6.496], [9.471, 10.134, 4.399], [1.571, 10.649, 2.916], [2.42, 9.114, 8.641], [7.642, 8.31, 9.311], [10.041, 10.185, 1.75], [2.993, 2.714, 2.723], [7.714, 5.554, 8.624]], "Sn": [[10.604, 2.812, 6.04], [6.595, 8.944, 10.926], [6.002, 5.203, 7.597], [2.864, 2.914, 6.874]]}}, "run_times": ["melt and quench on the learned potential PET-MAD-S 1.6 (with VASP's single points, to correct its pressure), 6 runs (98 to 103 atoms): 2,595 to 11,255 s each on 16 vCPUs (AMD EPYC, Intel Xeon).", "r²SCAN+rVV10 relaxation in VASP, 6 runs (98 to 103 atoms): 611 to 6,305 s each on 16 vCPUs (AMD EPYC, Intel Xeon).", "r²SCAN response to a field in VASP, 4 runs (98 to 103 atoms): 1,454 to 2,231 s each on 16 vCPUs (AMD EPYC).", "r²SCAN+rVV10 force constants in VASP, 4 runs (98 to 103 atoms): 737 to 1,253 s each on 16 vCPUs (AMD EPYC).", "r²SCAN+rVV10 elastic constants in VASP, 6 runs (98 to 103 atoms): 1,120 to 1,884 s each on 16 vCPUs (AMD EPYC, Intel Xeon).", "HSE06 levels in VASP, 4 runs (98 to 103 atoms): 311 to 402 s each on 16 vCPUs (AMD EPYC).", "r²SCAN optical spectrum in VASP, 4 runs (98 to 103 atoms): 1,322 to 2,873 s each on 16 vCPUs (AMD EPYC, Intel Xeon)."]}